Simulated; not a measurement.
{"series": "Core levels after adsorption of H on Ru(0001)", "what_changes": "how the surface is ended", "about": "These values are gathered from the members' own records, and the series may have further members that aren't given here. A pair of members is compared in the methods that have both. The methods disagree on it if two put it in opposite orders, each by more than any stated margin, and it's otherwise too close to tell if one is within that margin. Signs are counted likewise. A percentage is null where the mean size is within the margin. Agreement between methods doesn't show that they're right.", "quantities": [{"quantity": "shift from the substrate's own line, of a surface atom that the species has changed, in eV", "methods_and_checks": ["Plane-wave PAW DFT in VASP 6.6.1, as the difference of total energies with and without a core hole, corrected on a surface for the hole's periodic images. Each functional takes the same structure, which r²SCAN+rVV10 in our DFT code relaxed, mostly from a learned potential's proposal. Each element's binding energies are tied to one measured line, so the functionals' agreement on their size shows little, and it's their changes between members that test them. The runs have a frozen core, and on our test molecules r²SCAN's 2p shifts of Al, Si, P and S were on average 6 to 7% larger than all-electron PySCF's, by up to 0.6 eV, and some metals' were off by as large a share or more. A small shift whose initial- and final-state parts nearly cancel can be off by a larger one. A member with unlike atoms of an element gives the sort that its note names. Unless the quantity names an element, that atom can be of another element from one member to the next, as the one that binds comes first. Outside metals each face has its own zero, its vacuum level, so a change of binding energy between faces includes that of their potentials, and spectra wouldn't show it as it stands. Members can differ in their site and coverage, and their own records have the known errors."], "members": [{"member": "bare Ru(0001)", "note": "3d5/2 of surface Ru bonded to H and 9 Ru", "r²SCAN": -0.31, "RPBE": -0.31, "PBEsol": -0.3}, {"member": "Ru(0001), with a full layer of H in fcc hollows", "note": "3d5/2 of surface Ru bonded to 4 H and 9 Ru", "r²SCAN": -0.01, "RPBE": 0.0, "PBEsol": -0.07}, {"member": "Ru(0001), with a quarter layer of O in hcp hollows (2×2)", "note": "3d5/2 of surface Ru bonded to H, O and 9 Ru", "r²SCAN": 0.08, "RPBE": 0.06, "PBEsol": 0.06}], "agreement": {"margin": 0.1, "all methods": {"on_each_member's_sign": {"agree": 1, "disagree": 0, "too_close_to_tell": 2}, "on_each_pair's_order": {"agree": 2, "disagree": 0, "too_close_to_tell": 1}}, "RPBE against r²SCAN": {"on_each_member's_sign": {"agree": 1, "disagree": 0, "too_close_to_tell": 2}, "on_each_pair's_order": {"agree": 2, "disagree": 0, "too_close_to_tell": 1}, "mean_difference": -0.00333, "mean_absolute_difference_as_percent_of_the_mean_size": 7.5, "mean_absolute_difference_in_changes_between_members_as_percent_of_their_mean_size": 7.7}, "PBEsol against r²SCAN": {"on_each_member's_sign": {"agree": 1, "disagree": 0, "too_close_to_tell": 2}, "on_each_pair's_order": {"agree": 2, "disagree": 0, "too_close_to_tell": 1}, "mean_difference": -0.0233, "mean_absolute_difference_as_percent_of_the_mean_size": 22.5, "mean_absolute_difference_in_changes_between_members_as_percent_of_their_mean_size": 17.9}}}]}